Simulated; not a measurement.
{"formula": "In4As3Se", "space_group": "I-42m", "property": "dilute substitutional solute", "of": {"solute": "Mn"}, "method": {"name": "r²SCAN+rVV10 supercell, relaxed in a fixed cell and corrected for its strain", "program": "dft", "known_error": "In pure non-magnetic metals, plain r²SCAN missed 22 measured heats of solution by 0.13 eV on average and up to 0.5, 32 changes of volume by 0.6 Å³ and up to 3.8, with transition metals' the worst, and 18 bindings with a vacancy by 0.07 eV and up to 0.2, and all three heats at saturation were 0.3 to 0.7 eV too high; no compound was checked."}, "notes": ["One atom of Mn took the place of one of In or As or Se in a supercell of 48 atoms that repeats every 11.6 Å, and the atoms were relaxed in the fixed cell. Each of four unlike sites was calculated.", "An element's sites are numbered in the order in which the structure lists them."], "values": {"replaces": "In", "heat_of_solution_from_its_element_eV": -1.36, "chemical_potential_of_the_replaced_atom_for_that_heat_from_its_element_eV": -0.58, "replaces_at_saturation": "As", "site_at_saturation": ["As", "4d", 0, 0.5, 0.25], "heat_of_solution_at_saturation_eV": -0.39, "change_of_volume_Å3_per_solute_atom": -19.0, "solute_moment_μB": 4.2}, "structure": {"cell": {"a": 6.181, "c": 12.36}, "sites": [["In", "8i", 0.2431, 0.2431, 0.1281], ["As", "2a", 0, 0, 0], ["As", "4d", 0, 0.5, 0.25], ["Se", "2b", 0, 0, 0.5]], "relaxed_in": "r²SCAN+rVV10", "starting_structure": "a calculated one from the Materials Project"}, "ground_state": {"method": "r²SCAN+rVV10", "program": "dft", "energy_above_hull_meV_per_atom": 104, "magnetic_order": "none"}, "notes_on_the_results": {"notes": ["Its heat of solution on In is −1.36 eV, counted from antiferromagnetic δ-Mn (space group Im-3m, lower in r²SCAN+rVV10 than its usual form), so dissolving it gives off heat. By these energies the host lies above a mixture of other phases, and so can't grow in equilibrium. The conditions that those would set stand in for its growth, and of them the one that favours the solute most is taken, with a chemical potential, counted from the element at 0 K, of −0.58 eV for In, in equilibrium with solid InSe from the Materials Project and solid In₂Se₃ from the Materials Project. The heat would be −0.95 eV on As2, −0.48 eV on As1 and 0.10 eV on Se, in the growth that favours each. So those differences needn't be site preferences. The Mn prefers the site of In to that of As2 by 0.99 eV where the host is grown poorest in In, and the site of As2 to that of In by 0.16 eV where it is poorest in As or Se. At saturation the heat on As2 is −0.39 eV, with chemical potentials, counted from the elements at 0 K, of −0.55 eV for Mn and −0.72 eV for As, in equilibrium with elemental In, solid InAs from the Materials Project, solid InSe from the Materials Project and solid MnSe from the Materials Project. With little or no cost even then, it may dissolve far beyond the dilute limit, or form a compound that isn't listed. The host lies 104 meV per atom above its competing phases of other formulas, and is taken as level with them for the chemical potentials, which is a convention: setting them by the host and some of those phases could move a heat by many times that much.", "With the Mn on In, relaxing moves the nearest atoms: 3 As by 0.15 Å inwards on average; 1 Se by 0.05 Å inwards. The Mn ends 0.11 Å off the site, and as nearest neighbours has 3 As at 2.54 Å and 1 Se at 2.59 Å. By the cell's stress and the host's bulk modulus, each atom of Mn would shrink the crystal by 19.0 Å³, or 64% of a mean atom's volume. For the fixed cell's strain, 0.03 eV has been taken off its energy there. For a large misfit, larger cells changed the heats by up to 0.2 eV in our three tests, and may change them by more. The Mn has a moment of 4.18 μB. A real solute's may fluctuate or be screened, which this calculation can't show, and its size and heat depend on it. The cell has a net moment of 4.69 μB, along the solute's.", "On As2 the Mn would change the volume by −19.4 Å³, ends 3.24 Å off the site, has a moment of 4.08 μB, and has 2 As at 2.52 Å, 1 Se at 2.54 Å and 1 In at 2.64 Å. On As1 it would change the volume by −41.3 Å³, ends 2.40 Å off the site, has a moment of 3.96 μB, and has 1 Se at 2.61 Å, 2 As at 2.68 to 2.72 Å and 3 In at 2.78 to 2.86 Å. On Se it would change the volume by −17.2 Å³, has a moment of 4.11 μB, and has 4 In at 2.61 Å.", "No site between the atoms was calculated. Each cell was relaxed again after the Mn had been pushed 0.3 Å off its place, so that no symmetry could hold it. That gained no more than 0.02 eV. A lower form may still have been missed. Zero-point motion and the entropy of vibrations are left out."]}, "run_times": {"this_property": ["Choice of a supercell: 2 s on 16 vCPUs (AMD EPYC).", "r²SCAN+rVV10 single point (8 atoms, 720 k-points): 4 s on one H100 GPU.", "r²SCAN+rVV10 single point, 11 runs: from 61 s (8 atoms, 720 k-points) to 26 min (48 atoms, 120 k-points, spin-polarised) on 16 vCPUs, summing to 1.8 h.", "r²SCAN+rVV10 relaxation in a fixed cell, 16 runs (48 atoms, 12 k-points): from 31 s (4 steps) to 16 min (spin-polarised, 21 steps) on 16 vCPUs, summing to 85 min.", "Together these used 51 vCPU-hours and 4 s of an H100.", "Its runs, timed or not, include those on the perfect crystal, but not any shared ones behind its elements' energies and its competing phases."]}}